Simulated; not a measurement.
{"formula": "SrPS4", "space_group": "P-1", "property": "relaxed structure and formation energy", "method": {"name": "r²SCAN+rVV10", "program": "dft", "known_error": "On compounds with a large volume per atom in our tests, it missed measured formation enthalpies by 0.06 eV per atom and volumes by 1.7% on average. Its competing phases and elements may have used any of our builds. Put on one zero, their energies agreed within 0.13 meV per atom in nine of ten, but about one magnetic run in fifty ended in another state."}, "notes": ["The hull is built from a list of measured and predicted phases of these elements, in the same method. Most of those were relaxed by a learned potential and then loosely by DFT, which in a few left the potential's cell as it was.", "A label such as S1 counts that element's sites, in the structure's order.", "Our list of phases has no other structure of this formula, so none was compared.", "The gap in r²SCAN+rVV10 is typically 20 to 30% too narrow, by our tests."], "structure": {"cell": {"a": 6.188, "b": 6.975, "c": 7.587, "alpha": 81.8, "beta": 86.6, "gamma": 66.59}, "sites": [["Sr", "2i", 0.1704, 0.236, 0.2793], ["P", "2i", 0.2091, 0.2168, 0.7544], ["S", "2i", 0.0828, 0.6813, 0.0974], ["S", "2i", 0.2561, 0.9545, 0.6453], ["S", "2i", 0.2805, 0.4379, 0.5899], ["S", "2i", 0.4898, 0.8658, 0.078]], "relaxed_in": "r²SCAN+rVV10", "before_relaxation": {"source": "a calculated one from the Alexandria database", "space_group": "P-1", "cell": {"a": 6.328, "b": 7.2, "c": 7.699, "alpha": 81.68, "beta": 86.63, "gamma": 65.7}, "sites": [["Sr", "2i", 0.1788, 0.2446, 0.2803], ["P", "2i", 0.2109, 0.2166, 0.7548], ["S", "2i", 0.0755, 0.6826, 0.0961], ["S", "2i", 0.2544, 0.9653, 0.6419], ["S", "2i", 0.2772, 0.4353, 0.5945], ["S", "2i", 0.4881, 0.8713, 0.0798]]}}, "values": {"formation_energy_eV_per_atom": -1.057, "energy_above_hull_meV_per_atom": 61, "cohesive_energy_eV_per_atom": 4.02, "band_gap_eV": 2.33, "gap_is_direct": false, "least_direct_gap_eV": 2.65, "density_g_per_cm3": 2.76, "volume_Å3_per_atom": 24.79, "magnetic_order": "none", "dimensions_of_bonding": 3, "is_polar": false, "nearest_neighbours_Å": {"P–S": 2.0, "S–S": 2.11, "Sr–S": 3.04}, "neighbours": {"Sr": "9 S at 3.04 to 3.38 Å", "P": "4 S at 2.00 to 2.15 Å", "S1": "1 P at 2.00 Å and 2 Sr at 3.06 and 3.21 Å", "S2": "1 P at 2.02 Å and 3 Sr (1 at 3.10, 1 at 3.31 and 1 at 3.38 Å)", "S3": "1 P at 2.01 Å and 2 Sr at 3.04 and 3.15 Å", "S4": "1 S at 2.11 Å, 1 P at 2.15 Å (S–S–P 99°) and 2 Sr at 3.10 and 3.31 Å"}, "shortest_distances_of_other_pairs_Å": {"Sr–P": 3.58}, "lowest_mixture_of_other_formulas": [{"formula": "Sr2P2S6", "space_group": "P2_1/c", "share_of_atoms": 0.833, "formation_energy_eV_per_atom": -1.341, "structure_is_from": "the Materials Project"}, {"formula": "S", "share_of_atoms": 0.167}], "energy_above_that_mixture_meV_per_atom": 61}, "notes_on_the_results": {"notes": ["DFT reaches this structure both by itself and after a learned potential has taken the relaxation's first steps. No distortion of lower symmetry was looked for, except any that an order of spins or orbitals brings, so the crystal may be unstable against one.", "Through its 9 S, Sr shares edges with 5 Sr and 4 P, and corners with 2 Sr and 1 P. Through its 4 S, P shares edges with 4 Sr, and a corner with 1 Sr.", "The formation energy is relative to fcc Sr (ferromagnetic in r²SCAN+rVV10, unlike the real metal; the moments lower that metal by about 8 meV per Sr atom), black P (measured enthalpies usually start from red P or else from white P, which lies higher) and orthorhombic S₈.", "No moments survive from a start with parallel spins.", "The band gap is indirect, from the zone-boundary point k = (0, 0.5, 0) to the zone-boundary point k = (0.5, 0, 0). The least direct gap lies at the zone-boundary point k = (0, 0.5, 0). Here k is in the reciprocal axes of the conventional cell."]}, "run_times": {"relaxation_and_ground_state": ["The learned potential PET-MAD, first guess at the structure, which DFT may not use (12 atoms): 16 s on 4 vCPUs (AMD EPYC).", "r²SCAN+rVV10 single point, 3 runs (12 atoms): from 9 s (140 k-points) to 13 s (36 k-points, spin-polarised) on 16 vCPUs (AMD EPYC), summing to 35 s.", "r²SCAN+rVV10 relaxation, 2 runs (12 atoms): 10 s (24 k-points, 9 steps) and 22 s (36 k-points, 11 steps) on 16 vCPUs (AMD EPYC).", "r²SCAN+rVV10 single point with band energies, 2 runs (12 atoms, 48 k-points): 6 s (bands at 23 k-points) and 16 s (bands at 102 k-points) on 16 vCPUs (AMD EPYC).", "Together these used 25 vCPU-minutes."]}}